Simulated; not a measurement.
{"formula": "ZnS2", "space_group": "Pa-3", "property": "the band gap in LAK, TASK, mTASK or HLE17, semilocal stand-ins for a hybrid", "method": {"name": "a meta-GGA made for gaps, starting from the crystal as relaxed in r²SCAN", "program": "VASP 6.6.1", "settings": {"functional": "HLE17"}, "run_in": "HLE17", "in_general": "Each meta-GGA is self-consistent on the ground state's structure and magnetic order, without spin–orbit coupling. Against measured gaps, our mean signed errors for s–p semiconductors and for insulators over 4.5 eV were: TASK +0.1 and −0.5 eV, mTASK +0.4 and +0.5, LAK −0.2 and −2.4, HLE17 −0.3 and −1.7, and r²SCAN −0.6 and −2.5. All were low for oxides with empty d shells, and TASK averaged −0.7 in oxides and fluorides. VASP gives the levels, and our own scripts find the band edges. Any check in GPAW calls Libxc through a wrapper of our own for LAK and HLE17, and makes some of its PAW files afresh.", "caveats": ["HLE17's authors scaled its exchange and correlation empirically, partly to match semiconductors' measured band gaps, and this crystal may have been among those used."]}, "values": {"band_gap_in_HLE17_in_eV": 2.3, "excess_of_the_least_direct_gap_over_the_band_gap_in_HLE17_in_eV": 0.31}, "structure": {"cell": {"a": 5.949}, "sites": [["Zn", "4a", 0, 0, 0], ["S", "8c", 0.3994, 0.3994, 0.3994]], "relaxed_in": "r²SCAN", "starting_structure": "a calculated one from the Materials Project"}, "notes_on_the_results": {"notes": ["Band gap in HLE17, by VASP, on the structure that r²SCAN gave: 2.30 eV, indirect, from Γ to a point near k = (0.21, 0.21, 0.21). The least direct gap is 2.61 eV, at Γ. Here k is in the reciprocal axes of the conventional cell.", "Band gap in r²SCAN itself, by our DFT code in the ground state: 1.81 eV, indirect, from Γ to a point near k = (0.23, 0.23, 0.23)."]}, "run_times": {"this_calculation": ["VASP, HLE17 ground state and band-edge search (12 atoms, 54 k-points): 4.3 min on 16 vCPUs (Intel Xeon)."]}}